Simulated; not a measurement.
{"formula": "PbCdOCl2", "space_group": "P2_1/c", "property": "relaxed structure and formation energy", "method": {"name": "r²SCAN", "program": "dft", "known_error": "On oxides and halides in our tests, it missed measured formation enthalpies by 0.07 eV per atom and volumes by 1% on average. Its competing phases and elements may have used one too. Put on one zero, their energies agreed within 0.13 meV per atom in nine of ten, but about one magnetic run in fifty ended in another state."}, "notes": ["A learned potential took the relaxation's first steps, and DFT finished it. No distortion of lower symmetry was looked for, except any that an order of spins or orbitals brings, so the crystal may be unstable against one.", "The values with spin–orbit coupling rest on a further run, with no atom moved. All the others leave it out. In our tests on four compounds of Pb, formation energies lay 0.12 eV per atom below measured enthalpies on average without the coupling, and 0.03 below with it.", "The hull is built from a list of measured and predicted phases of these elements, in the same method. Most of those were relaxed by a learned potential and then loosely by DFT, which in a few left the potential's cell as it was.", "Without spin–orbit coupling, which lowers free atoms of Tl, Pb, Bi and Po, the cohesive energy is too high.", "A label such as Cl1 counts that element's sites, in the structure's order.", "The formation energy is relative to fcc Pb, hcp Cd, O₂ molecules and Cl₂ molecules.", "Our list of phases has no other structure of this formula, so none was compared.", "The gap in r²SCAN is typically 20 to 30% too narrow, by our tests.", "With spin–orbit coupling a gap in r²SCAN is usually too narrow, so it needn't be nearer the real one than the gap without."], "structure": {"cell": {"a": 6.37, "b": 12.135, "c": 5.972, "beta": 95.63}, "sites": [["Pb", "4e", 0.1719, 0.1444, 0.3228], ["Cd", "4e", 0.4676, 0.6514, 0.6263], ["O", "4e", 0.3518, 0.2456, 0.5933], ["Cl", "4e", 0.0892, 0.6565, 0.7091], ["Cl", "4e", 0.3792, 0.5389, 0.2353]], "relaxed_in": "r²SCAN", "before_relaxation": {"source": "a calculated one from the Open Quantum Materials Database", "space_group": "P2_1/c", "cell": {"a": 6.373, "b": 12.133, "c": 6.019, "beta": 95.83}, "sites": [["Pb", "4e", 0.1656, 0.143, 0.3175], ["Cd", "4e", 0.4697, 0.6506, 0.6304], ["O", "4e", 0.3469, 0.2461, 0.5886], ["Cl", "4e", 0.09, 0.6548, 0.7133], ["Cl", "4e", 0.3765, 0.5404, 0.2344]]}}, "values": {"formation_energy_eV_per_atom": -1.388, "energy_above_hull_meV_per_atom": 1, "cohesive_energy_eV_per_atom": 3.25, "band_gap_eV": 3.78, "gap_is_direct": true, "least_direct_gap_eV": 3.78, "density_g_per_cm3": 5.88, "volume_Å3_per_atom": 22.97, "magnetic_order": "none", "formation_energy_with_spin_orbit_eV_per_atom": -1.332, "band_gap_with_spin_orbit_eV": 3.6, "least_direct_gap_with_spin_orbit_eV": 3.6, "dimensions_of_bonding": 3, "is_polar": false, "nearest_neighbours_Å": {"Cd–O": 2.21, "Pb–O": 2.25, "Cd–Cl": 2.51}, "neighbours": {"Pb": "2 O at 2.25 and 2.30 Å (82° apart) and 2 Cl at 2.93 and 3.18 Å [PbO₂Cl₂, all to one side, with angles of 70 to 147°; 3 more Cl at 3.39 to 3.48 Å]", "Cd": "2 O at 2.21 and 2.25 Å (84° apart) and 3 Cl (1 at 2.51, 1 at 2.61 and 1 at 2.72 Å) [distorted CdO₂Cl₃ trigonal bipyramid]", "O": "2 Cd at 2.21 and 2.25 Å and 2 Pb at 2.25 and 2.30 Å", "Cl1": "1 Cd at 2.51 Å and 1 Pb at 2.93 Å (Cd–Cl–Pb 124°)", "Cl2": "2 Cd at 2.61 and 2.72 Å (98° apart) and 1 Pb at 3.18 Å"}, "shortest_distances_of_other_pairs_Å": {"Pb–Cd": 3.37, "Cd–Cd": 3.83, "Pb–Pb": 3.93}, "lowest_mixture_of_other_formulas": [{"formula": "Pb2CdO2Cl2", "space_group": "C2/m", "share_of_atoms": 0.7, "formation_energy_eV_per_atom": -1.394, "structure_is_from": "the Materials Project"}, {"formula": "CdCl2", "space_group": "R-3m", "share_of_atoms": 0.3, "formation_energy_eV_per_atom": -1.378, "structure_is_from": "the Materials Project"}], "energy_above_that_mixture_meV_per_atom": 1}, "notes_on_the_results": {"notes": ["Through its 2 O and 2 Cl, Pb shares edges with 2 Cd, and corners with 2 Pb (Pb–O–Pb 120°) and 3 Cd. Through its 2 O and 3 Cl, Cd shares edges with 2 Pb and 1 Cd, and corners with 3 Pb and 2 Cd (Cd–O–Cd 118°).", "No moments survive from a start with parallel spins.", "The band gap is direct, at the zone-boundary point k = (0.5, 0, 0). Here k is in the reciprocal axes of the conventional cell."]}, "run_times": {"relaxation_and_ground_state": ["r²SCAN single point, 2 runs (20 atoms): 14 s (18 k-points) and 27 s (24 k-points, spin-polarised) on 4 vCPUs (AMD EPYC).", "r²SCAN single point (20 atoms, 84 k-points): 12 s on 16 vCPUs (AMD EPYC).", "r²SCAN relaxation (20 atoms, 24 k-points, 5 steps): 13 s on 16 vCPUs (AMD EPYC).", "r²SCAN single point with band energies (20 atoms, 24 k-points, bands at 64 k-points): 22 s on 16 vCPUs (AMD EPYC).", "r²SCAN single point with band energies (20 atoms, 24 k-points, bands at 5 k-points): 16 s on 4 vCPUs (AMD EPYC).", "r²SCAN+SOC single point with band energies, 2 runs (20 atoms, 18 k-points): 22 s (with a search for the band edges over many further k-points) and 28 s (bands at 12 k-points) on 16 vCPUs (AMD EPYC).", "Together these used 30 vCPU-minutes."]}}